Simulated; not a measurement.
{"formula": "K2MoO2(PO4)", "space_group": "Fmm2", "property": "magnetic ground state among collinear orders", "method": {"name": "r²SCAN+U (U = 2.7 eV on Mo)", "program": "dft", "known_error": "On oxides and halides with a U in our tests, it told rightly whether a magnet has a net moment or is an antiferromagnet in 158 of 184, missed measured ordered moments by 0.3 μB on average, and gave an order to 10 of 11 that really have none. Its competing phases and elements may have used any of our builds. Put on one zero, their energies agreed within 0.13 meV per atom in nine of ten, but about one magnetic run in fifty ended in another state."}, "notes": ["The moments are spins alone, and a site's is that within a sphere whose radius is about 0.4 of its atom's shortest bond. That holds only a third to three quarters of a 4d or 5d ion's spin.", "The gap in r²SCAN+U may be too narrow, but a U on Mo or W can also open a gap in a crystal that is really a metal.", "A U can give moments to a compound with one d electron that really has none, as it does the metal SrVO₃, and VO₂, whose ions really pair."], "caution": "Some of these results are doubtful; see the notes after them.", "structure": {"cell": {"a": 6.663, "b": 11.862, "c": 7.2}, "sites": [["K", "8b", 0.25, 0.25, 0], ["Mo", "4a", 0, 0, 0.1294], ["P", "4a", 0, 0, 0.7286], ["O", "8c", 0, 0.1016, 0.8627], ["O", "8c", 0, 0.1307, 0.2457], ["O", "8d", 0.186, 0, 0.6021]], "relaxed_in": "r²SCAN+U (U = 2.7 eV on Mo)", "starting_structure": "a calculated one from the Alexandria database"}, "values": {"magnetic_order": "antiferromagnetic", "kind_of_order_is_decided_in_this_method": true, "net_moment_μB_per_formula_unit": 0.0, "site_moments_μB": {"Mo": [0.46, -0.46]}, "list_of_orders": [{"order": "the ground state's order (spins opposed in all of the Mo–Mo pairs at 4.90 Å, all at 6.80 Å and none at 6.94 Å)", "energy_meV_per_magnetic_atom": -0.5}, {"order": "spins opposed in all of the Mo–Mo pairs at 4.90 Å, none at 6.80 Å and all at 6.94 Å", "energy_meV_per_magnetic_atom": -0.5}, {"order": "spins opposed in half of the Mo–Mo pairs at 4.90 Å, half at 6.80 Å and none at 6.94 Å", "energy_meV_per_magnetic_atom": -0.5}, {"order": "spins opposed in half of the Mo–Mo pairs at 4.90 Å, half at 6.80 Å and half at 6.94 Å", "energy_meV_per_magnetic_atom": -0.5}, {"order": "parallel spins", "energy_meV_per_magnetic_atom": 0}]}, "ground_state": {"method": "r²SCAN+U", "program": "dft", "energy_above_hull_meV_per_atom": 39}, "notes_on_the_results": {"notes": ["By their coarse meshes of k-points, the list's energies can be several meV off.", "The lowest orders that were compared lie within 1 meV per magnetic atom of each other, so in this method the crystal would order only below about 10 K, if at all, unless other pairs of spins couple more strongly.", "Spins are opposed in all of the Mo–Mo pairs at 4.90 Å and in none at 6.66 Å. The spins form alternating (100) layers, 3.3 Å apart.", "This is the lowest state found from eight collinear starts. The list's distances and energies, per Mo, are from rougher runs with fewer k-points, on the structure relaxed from parallel spins. With the full k-points, and relaxed only where that promised a gain, this state lies 0.5 meV per Mo below parallel spins. Relaxing this order promised next to no gain, so its structure is the one to which the parallel start relaxed. The list leaves out further states, from −0.3 up.", "The electrons with a U may settle in several states, and this is the lowest that a search found in this cell."]}}